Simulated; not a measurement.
{"formula": "Rb2SrPbF6", "space_group": "Fm-3m", "property": "effective masses", "method": {"name": "r²SCAN without spin–orbit coupling or phonons, as the bare bands' conductivity masses, averaged over each edge's carriers at 300 K", "program": "The DFT code and BoltzTraP2 26.3.1", "known_error": "Without spin–orbit coupling, masses in compounds of Tl, Pb, Bi, Po or At can be far off, and in our tests on two lead chalcogenides were about four times the measured ones or more."}, "notes": ["The distance to the next band is the least at one k-point, among the states within 0.1 eV of the edge.", "Spin–orbit coupling on its heavy atoms can change the masses markedly.", "Coordinates of k are in the reciprocal axes of the conventional cell.", "The remaining notes are on the crystal's structure and ground state.", "Without spin–orbit coupling, the gap in r²SCAN of a halide of Tl or Pb is typically about 10% too narrow.", "With spin–orbit coupling a gap in r²SCAN is usually too narrow, so it needn't be nearer the real one than the gap without."], "values": {"electron_mass_mₑ": 2.8, "electron_density_of_states_mass_mₑ": 7.4, "effective_density_of_conduction_states_at_300_K_per_cm3": 5.1e+20, "conduction_bottom_at": "near k = (0.44, 0, 0)", "distance_to_the_next_conduction_band_eV": 0.82, "hole_mass_mₑ": 1.4, "hole_density_of_states_mass_mₑ": 3.2, "effective_density_of_valence_states_at_300_K_per_cm3": 1.4e+20, "valence_top_at": "L", "distance_to_the_next_valence_band_eV": 2.28}, "structure": {"cell": {"a": 9.526}, "sites": [["Rb", "8c", 0.25, 0.25, 0.25], ["Sr", "4a", 0, 0, 0], ["Pb", "4b", 0.5, 0.5, 0.5], ["F", "24e", 0.2477, 0, 0]], "relaxed_in": "r²SCAN", "starting_structure": "a calculated one from the Alexandria database"}, "ground_state": {"method": "r²SCAN", "program": "dft", "energy_above_hull_meV_per_atom": 79, "magnetic_order": "none"}, "run_times": {"this_property": ["r²SCAN single point with band energies, 3 runs (10 atoms, 4×4×4 k-mesh): from 9 s (bands at 16 k-points) to 24 s (bands at 92 k-points) on 4 vCPUs (Intel Xeon), summing to 42 s.", "r²SCAN single point with band energies, 3 runs (10 atoms, 4×4×4 k-mesh): from 8 s (bands at 163 k-points) to 13 s (bands at 320 k-points) on 16 vCPUs (Intel Xeon), summing to 32 s.", "BoltzTraP2, band interpolation and Boltzmann transport (10 atoms, 2 bands, 235 irreducible k-points): 4 s on 4 vCPUs (Intel Xeon).", "Together these used 12 vCPU-minutes."]}}